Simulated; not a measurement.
{"material": "amorphous Si₈₄Mg₁₆ oxynitride with 30% N", "nominal_atomic_percent": {"Mg": 6.15, "N": 18.46, "O": 43.08, "Si": 32.31}, "how_its_cells_were_made": "The learned potential PET-MAD-S 1.6 cooled 6 melts of about 98 atoms (starting temperature 3900 to 4200 K) at 85 to 92 K/ps, with its pressure corrected to DFT's, to 45% of their starting temperature, and then to 300 K in a few ps. VASP, in r²SCAN+rVV10 without spin, then relaxed each glass's atoms and volume at 0 K. Springs kept the hot anions from pairing. So fast a quench leaves more disorder than a real glass has, and the composition may really crystallise or unmix.", "cell": "Number 2 of 6. One cell's values scatter about the glass's.", "atoms_in_the_cell": {"Mg": 6, "N": 18, "O": 41, "Si": 31}, "structure": {"method": "A learned potential's quench, last relaxed in r²SCAN+rVV10 by our DFT code.", "cubic_cell_side_angstrom": 10.748, "positions_angstrom": {"Mg": [[4.06, 4.68, 6.23], [2.94, 10.73, 3.68], [3.1, 0.21, 9.97], [2.2, 6.76, 7.11], [4.01, 5.74, 9.58], [4.93, 2.8, 9.03]], "N": [[5.73, 2.2, 2.42], [0.56, 10.66, 6.09], [8.18, 8.39, 9.18], [4.85, 1.52, 10.64], [1.9, 6.23, 9.21], [5.76, 6.02, 5.93], [6.97, 2.03, 4.9], [5.53, 10.12, 1.51], [9.79, 8.16, 6.63], [1.99, 8.7, 7.81], [5.37, 8.78, 6.86], [4.9, 9.95, 9.43], [2.3, 0.82, 8.17], [5.05, 0.46, 6.53], [2.03, 0.25, 1.27], [8.52, 10.66, 5.87], [9.46, 10.43, 8.23], [8.66, 2.14, 7.0]], "O": [[8.31, 6.49, 4.8], [1.35, 4.46, 3.27], [6.05, 6.76, 8.73], [4.56, 7.44, 2.06], [8.61, 9.02, 1.71], [6.9, 0.28, 8.16], [6.72, 8.22, 3.09], [1.47, 1.23, 3.8], [7.44, 10.71, 3.3], [2.96, 10.1, 5.67], [7.43, 10.74, 10.49], [0.44, 8.68, 1.64], [3.32, 3.12, 1.91], [1.39, 3.47, 8.85], [1.8, 4.7, 0.54], [1.39, 2.49, 6.23], [2.71, 9.02, 2.7], [2.6, 6.58, 3.48], [4.32, 8.35, 4.59], [9.2, 6.09, 8.14], [0.71, 2.62, 1.65], [10.68, 7.95, 9.34], [6.67, 4.57, 3.83], [6.12, 2.89, 7.38], [10.24, 0.31, 2.34], [6.31, 7.83, 0.36], [9.95, 1.96, 4.65], [7.94, 4.47, 6.19], [7.94, 5.98, 10.44], [3.99, 6.3, 7.63], [4.79, 3.03, 5.03], [2.3, 8.71, 10.59], [0.18, 6.6, 4.6], [9.25, 8.72, 4.13], [9.94, 10.22, 10.65], [3.58, 3.25, 7.62], [4.77, 4.09, 10.65], [4.88, 0.0, 4.03], [7.97, 3.93, 8.89], [2.21, 5.37, 5.71], [10.28, 4.76, 10.09]], "Si": [[9.59, 7.41, 5.07], [2.13, 2.46, 7.74], [9.49, 7.69, 8.27], [5.62, 1.95, 6.05], [0.9, 1.12, 2.17], [8.54, 1.54, 5.34], [7.12, 7.27, 9.87], [5.5, 10.18, 7.9], [7.72, 3.44, 7.37], [0.63, 1.42, 5.26], [3.6, 7.78, 3.3], [6.08, 3.07, 3.87], [1.88, 9.32, 1.3], [5.75, 0.03, 10.63], [1.14, 4.81, 9.78], [8.89, 5.15, 9.44], [4.61, 9.74, 5.55], [1.56, 7.94, 9.27], [8.28, 0.57, 7.46], [9.99, 9.75, 1.41], [1.99, 10.25, 7.09], [1.52, 5.7, 4.3], [4.69, 2.8, 1.0], [1.82, 3.78, 1.86], [8.01, 9.18, 3.2], [5.81, 8.43, 1.74], [7.12, 5.47, 5.18], [5.94, 0.44, 2.81], [9.88, 9.89, 6.6], [8.66, 9.97, 9.69], [5.38, 7.06, 7.18]]}}, "density": {"method": "The volume that VASP's r²SCAN+rVV10 gave after the learned potential's quench.", "known_error": "It was 4% from the measured density (root mean square) in 45 oxide glasses and dense films.", "g_per_cm3": 2.57}, "thermal_conductivity": {"method": "Calculated by the harmonic theory of Allen and Feldman, in r²SCAN+rVV10 without spin, by our plane-wave PAW DFT code. That relaxed the cell's atoms again at its volume, to 0.003 eV/Å, and found its force constants by perturbation theory, at 500 eV and Γ. They were interpolated to 4×4×4 wavevectors, with the long-ranged forces of the Born charges. A mode's diffusivity sums its couplings to the others by the heat flux, and we gave that sum's delta function a Gaussian's standard deviation of 1.7 meV, which is four spacings of the lower half of the modes. The modes have Bose–Einstein statistics, and the structure is frozen at every temperature. Anharmonicity, the long free paths of sound waves, any electrons' heat and a film's interfaces are left out.", "known_error": "It usually reads low, and it failed its check on films. For about 55 bulk oxide glasses at room temperature, it gave a median 0.8 of the measured value, and 0.65 to 1.1 for eight in ten. About a quarter of those were measured as diffusivities, which we multiplied by our own heat capacities. For 19 oxide and nitride films the median was 0.8 too, but that range was 0.5 to 1.6, and it predicted the changes between one laboratory's films no better than assuming none. In–Zn and In–Ga–Zn oxides read 0.45 to 0.75, and no oxide of Hf or Zr could be checked. Other temperatures are nearly unchecked, and the cold values can be much lower still, as Si₃N₄'s was at 100 K.", "at_300_k_w_per_m_k": 1.06, "along_x_y_and_z_at_300_k_w_per_m_k": [1.04, 1.04, 1.1], "by_temperature_w_per_m_k": {"100 K": 0.455, "150 K": 0.682, "200 K": 0.848, "250 K": 0.971, "300 K": 1.06, "400 K": 1.19, "500 K": 1.27, "600 K": 1.32}}, "dielectric_response": {"method": "Perturbation theory in r²SCAN+rVV10 by our DFT code, on a shifted 2×2×2 mesh, with the ions' part from the harmonic modes at Γ. One soft mode can dominate that part in a cell.", "known_error": "These weren't themselves checked against measurements. In 356 oxide cells both constants were a median 2% above those of a method in VASP, whose static constant erred by about 25% against measured oxides. That one was 1.6 to 1.8 times too high for five of nine films with much La or Zr, and only 0.4 to 0.6 of the four highest measured constants, those of Nb₂O₅, SrTa₂O₆, LaLuO₃ and a bismuth borate.", "electronic_dielectric_constant": 2.74, "static_dielectric_constant": 6.12, "mean_born_charges_e": {"Mg": 2.0, "N": -2.07, "O": -1.78, "Si": 3.17}}, "run_times": ["r²SCAN+rVV10 relaxation, perturbation theory with a field and Allen–Feldman sums in our DFT code (96 atoms): 376 s on 16 vCPUs (AMD EPYC)."]}